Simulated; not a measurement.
{"formula": "CuGaS2", "space_group": "I-42d", "property": "how the gap and the moments change with volume and pressure", "method": {"name": "a calculation under pressure, starting from the crystal as relaxed in vdW-DF2", "program": "VASP 6.6.1", "run_in": "vdW-DF2", "as_run": ["VASP calculated the response to pressure, in vdW-DF2."], "in_general": "The crystal is held at 2% less and more volume, or 1% if its gap is narrow, with its shape and atoms relaxed, in the ground state's own method and magnetic order. The gap is that method's own, and not a hybrid's. No slope counts where the two sides differ widely, as when another band edge or spin state takes over. Our DFT code or VASP gives each cell's forces, stress, moments and levels. Our DFT code relaxes the atoms, and our own scripts do so for VASP, whose stress they correct for its cutoff. They also choose the cells and take differences."}, "structure": {"cell": {"a": 5.536, "c": 10.921}, "sites": [["Cu", "4a", 0, 0, 0], ["Ga", "4b", 0, 0, 0.5], ["S", "8d", 0.252, 0.25, 0.125]], "relaxed_in": "vdW-DF2", "starting_structure": "a measured one from the Crystallography Open Database"}, "values": {"gap's_slope_with_the_logarithm_of_the_volume_in_eV": -4.3, "gap's_slope_with_pressure_in_meV_per_GPa": 72.2, "least_direct_gap's_slope_with_the_logarithm_of_the_volume_in_eV": -4.3, "growth_of_the_moments_for_1%_more_volume_in_%": null, "bulk_modulus_under_hydrostatic_pressure_in_GPa": 60}, "notes_on_the_results": {"notes": ["VASP calculated the response to pressure, in vdW-DF2.", "Under pressure: with 1% less and more volume (steps of 0.01 in ln V), and the shape and atoms relaxed, the pressure changes by +0.60 and −0.59 GPa, which is a bulk modulus of 59.5 GPa. Each 1% of volume changes a by 0.34% and c by 0.32%.", "The vdW-DF2 gap changes by +44 meV when squeezed and by −42 meV when stretched, so dE/d ln V is −4.30 eV and dE/dP is 72.2 meV per GPa.", "The gap stays direct, so the least direct gap has the same slope."]}, "run_times": {"this_calculation": ["The learned potential PET-OMat, finite-difference Hessian to precondition DFT's relaxation, 7 runs (8 atoms): 7 to 15 s each on 4 vCPUs, summing to 63 s.", "VASP, vdW-DF2 relaxation in a fixed cell, 7 runs (8 atoms, 245 k-points): from 38 s (1 step) to 1.7 min (2 steps) on 16 vCPUs, summing to 6.3 min.", "VASP, vdW-DF2 single point with band energies, 3 runs (8 atoms, 147 k-points, bands at 90 k-points): 67 s to 2.0 min each on 16 vCPUs, summing to 4.7 min.", "Together these used 3.0 vCPU-hours."]}}